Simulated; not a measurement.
{"formula": "GaAsO4", "space_group": "P3_121", "property": "relaxed structure and ground state", "method": {"name": "rev-vdW-DF2", "program": "VASP 6.6.1", "in_general": "The crystal is relaxed with density functional theory in VASP, a plane-wave PAW code, using rev-vdW-DF2, a nonlocal van der Waals functional, with spin. DFT starts from a learned potential's guess (PET-MAD or PET-OMat) where that lies near the starting structure, and from the starting structure too where the guess goes far. A few collinear magnetic orders are tried wherever a moment survives, and the relaxation keeps the starting symmetry unless such an order lowers it. All this is at 0 K, for perfectly ordered crystals, without zero-point energy, spin–orbit coupling or a Hubbard U. VASP gives the energies, forces and stresses, and our own optimiser moves the atoms and the cell, with the stress corrected for the finite cutoff."}, "values": {"volume_Å3_per_atom": 13.8, "density_g_per_cm3": 4.18, "formation_energy_eV_per_atom": -1.551, "band_gap_eV": 3.2, "least_direct_gap_eV": 3.25, "magnetic_order": "none"}, "structure": {"cell": {"a": 4.99, "c": 11.518}, "sites": [["Ga", "3a", 0.4489, 0, "1/3"], ["As", "3b", 0.4468, 0, "5/6"], ["O", "6c", 0.0711, 0.678, 0.285], ["O", "6c", 0.093, 0.7002, 0.7968]], "relaxed_in": "rev-vdW-DF2", "starting_structure": "a measured one from the Crystallography Open Database", "before_relaxation": {"space_group": "P3_121", "cell": {"a": 4.993, "c": 11.366}, "sites": [["Ga", "3a", 0.4504, 0, "1/3"], ["As", "3b", 0.4499, 0, "5/6"], ["O", "6c", 0.091, 0.6915, 0.2859], ["O", "6c", 0.0955, 0.6965, 0.7912]]}}, "measured": ["Measured at 293 K: a = 4.993 Å and c = 11.366 Å (Revue de Chimie Minerale 20, 338, 1983; COD 1518033). The relaxed volume is 1.2% larger. In the measured cell, the relaxed fractional coordinates put every atom within 0.09 Å of its measured place."], "notes_on_the_results": {"notes": ["Relaxed GaAsO₄: space group P3_121, 18 atoms in the primitive cell, 13.80 Å³ per atom, 4.18 g/cm³", "Neighbours: Ga has 4 O (2 at 1.85 and 2 at 1.86 Å) [GaO₄ tetrahedron, angles 104 to 114°]. As has 4 O at 1.70 Å [AsO₄ tetrahedron, angles 106 to 114°]. O1 has 1 As at 1.70 Å and 1 Ga at 1.85 Å (As–O–Ga 127°). O2 has 1 As at 1.70 Å and 1 Ga at 1.86 Å (As–O–Ga 126°).", "Formation energy: −1.551 eV per atom, from α-Ga (space group Cmce), grey As (space group R-3m) and O₂ molecules.", "Magnetism: no moments survive from a start with parallel spins.", "Band gap (rev-vdW-DF2): 3.20 eV, indirect, from M to Γ. The least direct gap is 3.25 eV, at Γ."]}, "run_times": {"this_calculation": ["VASP, rev-vdW-DF2 single point, 2 runs (18 atoms): 38 s (36 k-points, spin-polarised, light settings) and 49 s (72 k-points) on 32 vCPUs.", "The learned potential PET-OMat, finite-difference Hessian to precondition DFT's relaxation (18 atoms): 12 s on 4 vCPUs (Intel Xeon).", "VASP, rev-vdW-DF2 relaxation (18 atoms, 36 k-points, 4 steps): 1.7 min on 32 vCPUs (Intel Xeon).", "VASP, rev-vdW-DF2 single point with band energies, 2 runs (18 atoms, 50 k-points): 77 s (bands at 27 k-points) and 1.7 min (bands at 78 k-points) on 32 vCPUs.", "Together these used 3.3 vCPU-hours."]}}